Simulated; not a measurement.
{"formula": "Zr3Pt2", "space_group": "P4/mbm", "property": "plasma frequency and Fermi velocity", "method": {"name": "r²SCAN", "program": "The DFT code and BoltzTraP2 26.3.1", "known_error": "In our tests on 28 metals, its plasma frequencies missed the measured ones by 13% in the median and were mostly too high, most of all in the magnets Fe and FeSn, at 1.7 and 2.6 times the measured."}, "notes": ["BoltzTraP2 interpolated the bands from 686 irreducible k-points. The sums over the Fermi surface are at 300 K, without spin–orbit coupling. The plasma frequency is Drude's, unscreened. All electrons are taken to have one mean free path λ, which isn't calculated. Correlations that make electrons heavier are left out."], "values": {"plasma_frequency_eV": 2.87, "rms_fermi_velocity_1e5_m_per_s": 2.52, "resistivity_times_mean_free_path_1e-16_ohm_m2": 16.5, "lowest_plasma_frequency_eV": 2.26, "highest_plasma_frequency_eV": 3.81, "resistivity_times_mean_free_path_along_best_axis_1e-16_ohm_m2": 9.92, "resistivity_times_mean_free_path_along_worst_axis_1e-16_ohm_m2": 24.6}, "structure": {"cell": {"a": 7.622, "c": 3.428}, "sites": [["Zr", "2a", 0, 0, 0], ["Zr", "4h", 0.168, 0.668, 0.5], ["Pt", "4g", 0.3693, 0.8693, 0]], "relaxed_in": "r²SCAN", "starting_structure": "a calculated one from the Alexandria database"}, "ground_state": {"method": "r²SCAN", "program": "dft", "energy_above_hull_meV_per_atom": 55, "magnetic_order": "none"}, "notes_on_the_results": {"notes": ["The plasma frequency is 2.26 eV in the ab plane and 3.81 along c, with a root mean square of 2.87. On their own k-mesh, these sums have 0.99 states per eV and atom at the Fermi level.", "The resistivity times λ is 24.6 × 10⁻¹⁶ Ω m² in the ab plane and 9.92 along c, with a harmonic mean of 16.5."]}, "run_times": {"this_property": ["r²SCAN single point with band energies (10 atoms, 216 k-points, bands at 48 k-points): 18 s on 4 vCPUs (AMD EPYC).", "r²SCAN single point with band energies, 6 runs (10 atoms, 216 k-points): from 11 s (bands at 120 k-points) to 24 s (bands at 686 k-points) on 16 vCPUs (AMD EPYC), summing to 1.9 min.", "BoltzTraP2, band interpolation and Boltzmann transport, 4 runs (10 atoms, 12 bands): from 3 s (48 irreducible k-points) to 5 s (686 irreducible k-points) on 4 vCPUs (AMD EPYC), summing to 16 s.", "Together these used 32 vCPU-minutes."]}}